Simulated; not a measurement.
{"formula": "Co5RhGa6", "space_group": "Cmmm", "property": "orbital make-up of the electronic states", "method": {"name": "r²SCAN, with Löwdin's projections of the states", "program": "our DFT code", "known_error": "In our tests on 61 crystals, our DFT code and VASP agreed within 0.05 eV on a centre and 1 point on a share nine times in ten, but another choice of orbitals often changes a share by 10 to 60% of itself, and typically moves a centre by 0.1 eV, or by 0.3 for an early metal's d and 0.7 for a metal's p."}, "notes": ["Our DFT code projects the states on free atoms' orbitals, made orthogonal by Löwdin's method, and our own script averages over energy, so counts and shares are approximate.", "A shell's centre is the mean energy of the middle 80% of its filled states, over all its element's atoms, and its marks are the means around their 10% and 90% points. Its count includes its share of the bonds, so a formally empty shell has one too.", "Energies are from the Fermi level, and states are counted down to −12 eV, or −17 for Ga 4s and Ga 4p. A shell may have gaps between its marks, so its centre is a mean and needn't be a level. Weight in a distant band can pull a mark far out, and the centre too.", "Densities of states are of both spins, and are converged to about 5%, except beside narrow peaks and in dips. Those at the Fermi level are averaged over about 0.1 eV, so beside a steep edge they take in its tail.", "The rest of the states lies in shells that aren't named, such as most elements' outer s, or in no orbital, as between the atoms. Most metals' empty p shells aren't projected on, so their neighbours' counts and shares take in part of that weight.", "The remaining notes are on the crystal's structure and ground state.", "r²SCAN puts the magnetic metals Cr, Fe and Co too low in energy beside many of their compounds, so one that has been made can seem unstable, most of all where that element is among its competing phases.", "r²SCAN can give a metal moments that are too large, or that the real one lacks, and can choose the wrong order."], "values": {"filled_shells": {"Co 3d": {"electrons_per_atom": 8.0, "centre_eV": -1.8, "lower_mark_eV": -3.8, "upper_mark_eV": -0.7}, "Rh 4d": {"electrons_per_atom": 8.4, "centre_eV": -3.13, "lower_mark_eV": -5.7, "upper_mark_eV": -1.2}, "Ga 4s": {"electrons_per_atom": 1.0, "centre_eV": -7.84, "lower_mark_eV": -10.8, "upper_mark_eV": -4.5}, "Ga 4p": {"electrons_per_atom": 2.3, "centre_eV": -4.61, "lower_mark_eV": -9.1, "upper_mark_eV": -1.4}}, "states_at_the_fermi_level_per_eV_per_atom": 0.28, "mean_states_per_eV_per_atom_in_ranges_from_the_fermi_level": {"−1.5 to 0 eV": 1.18, "−0.3 to 0 eV": 0.37, "0 to 0.3 eV": 0.26, "0 to 1.5 eV": 0.44}, "shares_at_the_fermi_level_percent": {"Co 3d": 63, "Ga 4p": 21, "Rh 4d": 7, "Ga 4s": 2, "the rest": 7}, "states_at_the_fermi_level_per_eV_per_atom_of_its_element": {"Co 3d": 0.42, "Rh 4d": 0.25, "Ga 4s": 0.012, "Ga 4p": 0.12}}, "structure": {"cell": {"a": 4.11, "b": 12.326, "c": 5.699}, "sites": [["Co", "2a", 0, 0, 0], ["Co", "4i", 0, 0.3332, 0], ["Co", "4j", 0, 0.3337, 0.5], ["Rh", "2d", 0, 0, 0.5], ["Ga", "4l", 0, 0.5, 0.2403], ["Ga", "8n", 0, 0.1698, 0.2458]], "relaxed_in": "r²SCAN", "starting_structure": "a calculated one from the Alexandria database"}, "ground_state": {"method": "r²SCAN", "program": "our DFT code", "energy_above_hull_meV_per_atom": 10, "magnetic_order": "ferrimagnetic"}, "notes_on_the_results": {"notes": ["Within 1.5 eV of the Fermi level the density of states, per eV and atom and averaged over about 0.1 eV, is highest (1.96) at −1.35 eV. It stays above half of that from −2.12 to −0.68 eV, which reaches beyond those 1.5 eV. Within 1.5 eV of the Fermi level it is lowest (0.26) at +0.20 eV."]}, "run_times": {"this_property": ["Our DFT code, r²SCAN single point with density of states (12 atoms, 486 k-points, 3,468-point k-mesh for the density of states, spin-polarised): 2.3 min on 16 vCPUs (AMD EPYC)."]}}